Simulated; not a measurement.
{"formula": "Sc3InS6", "space_group": "R3", "property": "point defect", "of": {"defect": "In on Sc's site", "site": ["Sc", "3a", 0, 0, 0]}, "method": {"name": "r²SCAN supercell at one k-point, searched from several starting structures in PBEsol, corrected for its size, and set against HSE06's band edges", "program": "VASP 6.6.1, with our DFT code for the band edges and the permittivity, and pydefect 0.10.1 for the correction"}, "notes": ["The remaining notes are on the crystal's structure and ground state.", "The gap in r²SCAN is typically 20 to 30% too narrow, by our tests."], "caution": "Some of these results are doubtful; see the notes after them.", "values": {"host_band_gap_eV": 2.4, "stable_charges": [4, 0], "further_charges_may_be_stable": true, "transition_levels": [{"charges": "+4/0", "above_valence_band_eV": 0.1, "below_conduction_band_eV": 2.3}], "formation_energy_with_fermi_level_at_valence_band_top_eV": {"+4": -0.47, "+3": 0.08, "+2": 0.22, "0": -0.06}, "formation_energy_with_fermi_level_in_mid_gap_eV": -0.06, "growth_for_these_energies": {"favours_the_defect": "most", "chemical_potentials_from_elements_at_0_K_eV": {"In": -0.38, "Sc": -3.95}, "in_equilibrium_with": ["the phases into which the crystal would decompose, in its place", "solid In₂S₃ from the Materials Project", "solid Sc₂S₃ from the Materials Project"]}, "capture_of_a_carrier": {"charge_before": 4, "captures": "electron", "zero_phonon_line_eV": 1.85, "relaxation_energy_eV": 1.06, "mean_phonon_energy_meV": 18, "huang_rhys_factor": 57.9, "classical_barrier_to_nonradiative_capture_eV": 0.14, "emission_peak_if_radiative_eV": 0.78, "emission_width_at_300_K_eV": 0.56}}, "structure": {"cell": {"a": 6.495, "c": 17.626}, "sites": [["Sc", "3a", 0, 0, 0], ["Sc", "3a", 0, 0, 0.1958], ["Sc", "3a", 0, 0, 0.5049], ["In", "3a", 0, 0, 0.7017], ["S", "9b", 0.0015, 0.69, 0.5972], ["S", "9b", 0.0107, 0.3102, 0.0975]], "relaxed_in": "r²SCAN", "starting_structure": "a calculated one from the Alexandria database"}, "ground_state": {"method": "r²SCAN", "program": "our DFT code", "energy_above_hull_meV_per_atom": 45, "magnetic_order": "none"}, "notes_on_the_results": {"notes": ["Charges from +4 to −2 were calculated, in a supercell of 50 atoms whose images lie 9.5 Å apart. There, at one mean-value k-point, away from Γ, VASP relaxed 28 defect structures with PBEsol, and then, with r²SCAN, the best at each charge that the defect held. A relaxation stops, often at its first step in the second functional, once it is predicted to gain under 4 meV more in the first or 8 meV in the second, and that gain is counted. One that runs out of steps may have up to 50 meV left. The size correction (after Kumagai and Oba) uses a static permittivity of 20 to 23 by axis. Of three sites it is on the one that is lowest at a charge of 0, by 0.10 and 0.21 eV in PBEsol. Its other charges were started only there, and on another site its levels may differ.", "Aligned by the mean electrostatic potential, HSE06's valence-band top lies 0.33 eV below r²SCAN's, and its conduction-band bottom 0.28 eV above r²SCAN's, whose gap is 1.80 eV with the supercell's settings. Unless it is said below, a deep level stays put while those edges move, so its depth changes by that edge's shift.", "The level (+4/0) is where those two charges cross, but the charge +1 may be stable between them, since its electron might trap itself in so polar a crystal, and no distortion that would trap it was calculated. The charge of 0 may not be stable at all, since the state at a charge of +1 may lie lower.", "At a charge of 0, it has 6 S at 2.53 to 2.69 Å, where Sc had 6 S at 2.55 to 2.62 Å. At a charge of +4, it has 5 S at 2.46 to 2.71 Å, where Sc had 6 S at 2.55 to 2.62 Å (of which 1 S is now 3.14 Å away), and lies 0.5 Å off the site, and one S atom has moved 2.2 Å off its site, and two S have formed a bond of 2.09 Å.", "At a charge of +2 it or the atoms near it can rearrange, but the best such structure that was found misses being stable by 0.49 eV where it comes nearest: it has 5 S at 2.44 to 2.79 Å, where Sc had 6 S at 2.55 to 2.62 Å (of which 1 S is now 3.03 Å away), and lies 0.5 Å off the site, and one S atom has moved 1.7 Å off its site, and two S have formed a bond of 2.08 Å.", "These energies put the crystal 45 meV per atom above its competing phases of other formulas, so it is taken as level with them, which narrows the chemical potentials' range or fixes them.", "At a charge of +4 the defect can capture an electron from the conduction-band bottom, which frees 1.85 eV. The atoms then move, by 5.3 amu^½ Å in mass-weighted distance, and give 1.06 eV to phonons, so the emission peaks at 0.78 eV. Of that relaxation, 0.22 eV is the correction for the cell's size, mostly for the ions' polarisation beyond it. The motion and its forces are only those within the cell. By the forces that set off that motion, the phonons' mean energy is 18 meV, and so the Huang–Rhys factor is 58. That makes the band 0.33 eV wide at half its height in the cold, and 0.56 eV at 300 K. The two states' parabolas cross 0.14 eV up, which is the classical barrier to capture without light. Any error in HSE06's gap passes into these energies. This capture is at the level (+4/+3), 0.56 eV above the valence-band top and 1.85 eV below the conduction-band bottom. That isn't among the levels above, since the state at a charge of +3 misses being stable by 0.45 eV where it comes nearest. In that state, with one unpaired electron and 60% of the atoms' spin on two S, it has 6 S at 2.46 to 2.93 Å, where Sc had 6 S at 2.55 to 2.62 Å, and lies 0.5 Å off the site, and one S atom has moved 1.9 Å off its site, and two S have formed a bond of 2.07 Å. Stiff modes rule the phonons' mean energy, so the Huang–Rhys factor is a lower bound. In our tests in GaN, this method's emission peaks were 0.15 to 0.9 eV too low.", "These further numbers aren't settled. By r²SCAN's own states, at +4, +3, +2 and 0, (+4/0) lies 0.10 eV above the valence-band top. With a calculated band mass of 0.79 free-electron masses, a hydrogen-like model would bind the electron at a charge of +1 by roughly 0.1 eV.", "With the Fermi level less than 0.12 eV above the valence-band top its energy is below zero, so it would form until it had pushed the Fermi level back. When neutral it costs about nothing, so it mixes freely with the host.", "The size correction reaches 1.7 eV, so the energy at a charge of +4 is less sure. The level (+4/0) lies inside r²SCAN's own valence band, and would leave the gap if it moved with that edge to HSE06's. The level (+4/0) lies so near the valence-band top that the charge +4 may not be stable. An electron that might trap itself beside it wasn't sought. This In has no valence electron left to give once the defect's charge is 0, so at +4 the further holes are on the host's atoms. Only the nearest neighbours are listed, so longer bonds may be left out. HSE06 often makes so wide a gap too narrow, by a few tenths of an eV or, in the widest, by over 2 eV, so levels may lie further from one edge or both than is given, and one just inside the true gap may be missed. The edges' error also passes into the formation energies of charged states, and of those with a shallow or localised carrier."], "on_the_method": {"known_error": "This sort of defect wasn't checked systematically, but donors' levels deeper than 0.1 eV were 0.4 eV from measured ones on average, and anion vacancies' 0.6 eV; formation energies were 0.5 eV off for Schottky and Frenkel pairs, nearly all in halides, and a like calculation of neutral oxygen vacancies was 0.8 eV off."}}, "run_times": {"this_property": ["Our DFT code, r²SCAN single point (10 atoms, 50 k-points): 7 s on 4 vCPUs (Intel Xeon 6975P-C).", "Our DFT code, HSE06 single point with band energies (10 atoms, 50 k-points, bands at 2 k-points): 57 s on 16 vCPUs (AMD EPYC).", "Our DFT code, r²SCAN single point with band energies (10 atoms, 98 k-points, bands at 4 k-points): 12 s on 4 vCPUs (Intel Xeon Platinum 8259CL).", "Our DFT code, r²SCAN DFPT Γ-point phonons, permittivity and Born charges with their ground state (10 atoms, 81 k-points, further k-points of its own for the field's response): 5 s on one H100 GPU.", "pydefect, finite-size charge corrections, 31 runs: 2 to 6 s each on 4 vCPUs (AMD EPYC), summing to 86 s.", "Its runs, timed or not, include those on the perfect crystal, and any on an element, but not those behind its hull of competing phases."]}}